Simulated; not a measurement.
{"step": "cyclo[CH2CHCHCHCHCH]* → C6H6* + H*", "abbreviations": {"C6H6": "benzene, C6H6"}, "face": "Mo(110)", "about": "Part of a network of reactions for the thermal atomic layer deposition of Mo on itself. The slab was cut from the crystal at rev-vdW-DF2's lattice (a = 3.149 Å), and is 6.7 Å thick, with its lowest 50% of atoms held. In rev-vdW-DF2's tests of this slab with Cl, CO and an adatom, a finer k-mesh than the energies' moved an energy of adsorption by up to 0.03 eV (1.5%), a wider cell (where the site was the same) by 0.02 eV (0.8%), and more held layers by 0.02 eV (0.9%), where the percentages are of those energies' mean size. ", "method": "Plane-wave PAW DFT in our DFT code. rev-vdW-DF2 made the structures and vibrations, from starts that learned potentials proposed, and r²SCAN+rVV10, optB88-vdW and RPBE are single points on those structures. optB88-vdW is close kin to rev-vdW-DF2, so their agreement shows little, and RPBE has no dispersion, so it binds large fragments too weakly. A star marks what is adsorbed. Each fragment is alone in its cell on a clean face, where a film that grows is crowded and rough. Energies are electronic, with no zero-point energy unless they say so. The slab is Mo64, with its lowest 32 atoms held, in a cell of 1.12 nm² by 22.5 Å, with a dipole correction. Its k-mesh is 2×2 shifted for structures and 3×3 for energies, which are extrapolated from a Gaussian smearing of 0.2 eV. Each energy had a search for lower electronic states. rev-vdW-DF2's also tested for a magnet, and the other methods have spin only where it found one. Wavenumbers are with the slab held still, so by the reduced mass the stretch of a bond to one of its atoms is too low, by up to about half where that atom is much the lighter. Reactants and products are each at their lowest found, and apart, from runs that aren't among those timed here. Atoms count as bonded within 1.22 times the sum of their covalent radii plus 0.1 Å, and hollows of different stacking aren't told apart.", "search": "The learned potential PET-MAD began 18 scans and 40 guesses with the bonds half made, and refined the lowest, which it also tried at 24 other places. Another learned potential climbed from 32 copies of the lowest tops. DFT tried 2 of the lowest paths, and a lower one may exist. Moves between sites and conformers are taken to be faster than the step. One calculator jumped between all these structures, which is the likely cause of any warning on its trajectory's energy.", "known_errors": ["Against 15 barriers of small molecules on Ru, Rh, Ir and NiAl, derived from measurements (three are those of functionals that match molecular beams, one of them RPBE), the mean absolute error was 0.41 eV (46% of the mean size) in rev-vdW-DF2, 0.50 (55%) in r²SCAN+rVV10, 0.35 (39%) in optB88-vdW and 0.16 (18%) in RPBE. On average rev-vdW-DF2 put the 7 from the gas 0.56 eV (77%) too low, the 5 splittings on the surface 0.29 eV (31%) too low and the 3 recombinations 0.28 eV (22%) too high. In rev-vdW-DF2, 29 differences between them of over 0.2 eV (0.87 on average) were 58% off, and 86% had the right sign. So rev-vdW-DF2 missed our pass mark (0.2 eV and 25%, with differences under 50% off and 85% right in sign). RPBE met it. Trends between faces are barely tested. No measured case had a halogen, a precursor or a large ligand, or was on Mo or a silicide.", "A random 162 steps were searched again on PET-MAD alone, about three times as hard and from another seed. In rev-vdW-DF2 its top was over 0.1 eV lower (about 14% of a typical barrier) in 24, and that much higher in 11. Only 10 of the lower ones were converged saddles that lead to the products, and those were at most 0.5 eV lower.", "As a test of the program alone, VASP made r²SCAN+rVV10 single points on the same structures for 1099 steps of smaller fragments without spin. Its barriers differed from our DFT code's by a mean 0.004 eV (0.6% of their mean size), and by at most 0.03."], "outcome": "The top is a saddle that was converged on DFT's forces, with a negative curvature along its mode. DFT relaxations from its two sides gave the structures before and after it. Those could stop at 0.05 eV/Å, so either may be a shelf and no true minimum.", "top_above_the_reactants_eV": {"rev-vdW-DF2": 0.1, "r²SCAN+rVV10": 0.12, "optB88-vdW": 0.12, "RPBE": 0.11, "range": "0.02 eV, 18% of their mean size (0.02 eV without RPBE)"}, "reaction_energy_eV": {"rev-vdW-DF2": -0.84, "r²SCAN+rVV10": -0.87, "optB88-vdW": -0.87, "RPBE": -0.83, "range": "0.04 eV, 5% of their mean size (0.03 eV without RPBE)", "signs": "agree"}, "rates": {"about": "By transition-state theory, at kT/h over the highest in free energy of the top and the two sides, with no tunnelling, diffusion or count of equivalent paths. Where two fragments meet, a constant is per site, and is to be multiplied by both coverages. The adsorbate's atoms vibrate harmonically on a rigid slab, with imaginary modes and those under 50 cm⁻¹ raised to that, which understates the entropy of what is loosely bound.", "°C": [200, 300, 400], "forward": {"rev-vdW-DF2_zero_point_change_to_the_top_eV": -0.1, "rev-vdW-DF2_prefactor_over_the_top_at_300_°C_per_s": "8.8e+12", "log10_rate_constant_per_s": {"rev-vdW-DF2": [12.9, 13.0, 13.0], "r²SCAN+rVV10": [12.7, 12.8, 12.9], "optB88-vdW": [12.7, 12.8, 12.8], "RPBE": [12.8, 12.9, 12.9], "range": [0.2, 0.2, 0.2], "range_without_RPBE": [0.2, 0.2, 0.2]}}, "backward": {"rev-vdW-DF2_zero_point_change_to_the_top_eV": 0.0, "rev-vdW-DF2_prefactor_over_the_top_at_300_°C_per_s": "5.1e+12", "log10_rate_constant_per_s": {"rev-vdW-DF2": [2.7, 4.5, 5.7], "r²SCAN+rVV10": [2.2, 4.1, 5.4], "optB88-vdW": [2.2, 4.0, 5.3], "RPBE": [2.7, 4.4, 5.7], "range": [0.5, 0.5, 0.4], "range_without_RPBE": [0.5, 0.5, 0.4]}}}, "in_rev-vdW-DF2": {"apart": {"cyclo[CH2CHCHCHCHCH]*": "C to 2 Mo (×3); C to 1 Mo (×3); H to 1 Mo", "C6H6*": "C to 2 Mo (×2); C to 1 Mo (×3); C to 3 Mo", "H*": "H to 3 Mo"}, "along_the_path": {"before": {"eV_against_the_top_on_the_structures_mesh": -0.09, "parting_C7–H8_Å": 1.17, "bonded": "C to 2 Mo (×3); C to 1 Mo (×3); H to 1 Mo"}, "top": {"eV_against_the_top_on_the_structures_mesh": 0.0, "parting_C7–H8_Å": 1.43, "bonded": "C to 2 Mo (×3); C to 1 Mo (×3); H to 1 Mo"}, "after": {"eV_against_the_top_on_the_structures_mesh": -0.87, "parting_C7–H8_Å": 2.57, "bonded": "C to 2 Mo (×3); C to 1 Mo (×3); H to 3 Mo"}}, "at_the_top": {"bonds_to_the_slab_Å": {"C1–Mo(s)": [2.57, 2.66], "C3–Mo(s)": [2.18], "C5–Mo(s)": [2.42, 2.57], "C7–Mo(s)": [2.26], "H8–Mo(s)": [1.82], "C10–Mo(s)": [2.45, 2.5], "C12–Mo(s)": [2.21]}, "own_bonds_Å": {"C1–C3": 1.45, "C3–C5": 1.47, "C5–C7": 1.47, "C7–C10": 1.5, "C1–C12": 1.43, "C10–C12": 1.46}, "bader_charge_e": -1.09, "bader_charges_e": {"C1": -0.16, "C3": -0.2, "C5": -0.23, "C7": -0.12, "C10": -0.29, "C12": -0.18}, "work_function_eV": {"clean": 4.84, "with_it": 4.05}, "d_band_centre_of_the_bonded_atoms_when_clean_eV": -0.21, "largest_move_of_a_slab_atom_Å": 0.14, "wavenumbers_cm-1": "859i 92 144 150 230 279 302 490 516 536 547 631 653 699 717 809 846 866 877 910 920 991 1049 1073 1081 1102 1230 1232 1302 1309 1345 1384 1695 2789 2952 2971 3015 3061 3074", "structure_Å": "C1 0.00 0.00 2.30; H2 0.96 0.40 2.64; C3 -0.15 -1.44 2.30; H4 0.59 -2.04 2.83; C5 -1.51 -2.00 2.13; H6 -1.62 -3.02 2.53; C7 -2.68 -1.12 2.29; H8 -3.81 -1.54 1.54; H9 -3.30 -1.30 3.18; C10 -2.43 0.33 1.98; H11 -3.29 0.99 2.26; C12 -1.12 0.88 2.31; H13 -1.04 1.88 2.76; Mo(s) 0.05 -1.55 0.13; Mo(s) -0.90 1.02 0.12; Mo(s) -2.72 -1.59 0.08; Mo(s) -3.66 1.11 0.00"}}, "run_times": ["a search for a fragment's poses with the learned potential PET-MAD (77 atoms): 170 s on 16 vCPUs (AMD EPYC).", "a search for a step's saddles with the learned potential PET-MAD (77 atoms): 264 s on 16 vCPUs (AMD EPYC).", "rev-vdW-DF2 search for a saddle and its ends in our DFT code, with the learned potential PET-MAD choosing the steps (77 atoms): 439 s on 16 vCPUs (AMD EPYC).", "rev-vdW-DF2 relaxation of a slab in our DFT code (64 atoms): 29 s on 16 vCPUs (AMD EPYC).", "rev-vdW-DF2 single point on a slab in our DFT code, with a search for lower electronic states, 3 runs (64 to 77 atoms): 19 to 242 s each on 16 vCPUs (AMD EPYC).", "r²SCAN+rVV10 single point on a slab in our DFT code, with a search for lower electronic states, 2 runs (64 to 77 atoms): 110 to 123 s each on 16 vCPUs (AMD EPYC).", "optB88-vdW single point on a slab in our DFT code, with a search for lower electronic states, 2 runs (64 to 77 atoms): 37 to 45 s each on 16 vCPUs (AMD EPYC).", "RPBE single point on a slab in our DFT code, with a search for lower electronic states, 2 runs (64 to 77 atoms): 32 to 33 s each on 16 vCPUs (AMD EPYC).", "searches for saddles and their ends with a learned potential, and not DFT (77 atoms): 18 s on one shared H100.", "rev-vdW-DF2 force constants of an adsorbate by finite differences in our DFT code, 3 runs (77 atoms): 272 to 413 s each on 16 vCPUs (AMD EPYC)."]}